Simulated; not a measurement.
{"formula": "CsSb", "space_group": "P2_12_12_1", "property": "electric field gradients and quadrupole couplings", "method": {"name": "r²SCAN+rVV10", "program": "dft", "known_error": "In our tests on 74 crystals, 83 quadrupole couplings of various elements lay typically 10% from the measured ones, and within 25% four times in five, though small ones can be far off."}, "notes": ["The gradients are for atoms at rest. Vzz is the tensor's principal value of largest size. A coupling is the size of eQVzz/h, for the isotope's tabulated quadrupole moment Q (Stone, IAEA, INDC(NDS)-0833, 2021). A site's number counts its element's sites in the structure's order.", "Spin–orbit coupling is left out, which can move the gradients at and beside Sb. In our tests it moved some heavy elements' by next to nothing, and Bi's in Bi₂Se₃ by over half.", "The remaining notes are on the crystal's structure and ground state.", "Without spin–orbit coupling, a narrow gap in r²SCAN+rVV10 of a compound of Sb, Te, Hg or Tl can be too wide as well as too narrow."], "caution": "Some of these results are doubtful; see the notes after them.", "structure": {"cell": {"a": 7.356, "b": 7.591, "c": 13.254}, "sites": [["Cs", "4a", 0.0921, 0.106, 0.4154], ["Cs", "4a", 0.1757, 0.3264, 0.7782], ["Sb", "4a", 0.091, 0.564, 0.528], ["Sb", "4a", 0.1783, 0.1744, 0.1159]], "relaxed_in": "r²SCAN+rVV10", "starting_structure": "a measured one from the Crystallography Open Database"}, "values": {"sites": {"Cs1": {"Vzz_1e21_V_per_m2": -5.1, "asymmetry": 0.71, "isotope": "133Cs", "quadrupole_coupling_size_MHz": 0.423, "highest_NQR_line_MHz": 0.086}, "Cs2": {"Vzz_1e21_V_per_m2": -6.12, "asymmetry": 0.81, "isotope": "133Cs", "quadrupole_coupling_size_MHz": 0.507, "highest_NQR_line_MHz": 0.101}, "Sb1": {"Vzz_1e21_V_per_m2": -44.0, "asymmetry": 0.51, "Vzz_axis": "at 87° to its shortest bond (to Sb)", "isotope": "121Sb", "quadrupole_coupling_size_MHz": 578, "highest_NQR_line_MHz": 165}, "Sb2": {"Vzz_1e21_V_per_m2": -41.7, "asymmetry": 0.43, "Vzz_axis": "at 84° to its shortest bond (to Sb)", "isotope": "121Sb", "quadrupole_coupling_size_MHz": 548, "highest_NQR_line_MHz": 159}}}, "ground_state": {"method": "r²SCAN+rVV10", "program": "dft", "energy_above_hull_meV_per_atom": 0, "magnetic_order": "none"}, "notes_on_the_results": {"notes": ["By Löwdin's projections, Sb1's p orbital along the axis of Vzz holds 1.49 electrons, and the two across it 1.01 each on average; Sb2's p orbital along the axis of Vzz holds 1.49 electrons, and the two across it 1.01 each on average. These counts move charge from anions to cations, so they compare only between sites with like neighbours, and to about 0.03 electron. In our tests such counts followed large changes of a gradient, but not always those of about 10%.", "Where the asymmetry is near 1, Vzz's sign and axis say little."]}, "run_times": {"this_property": ["r²SCAN+rVV10 single point with electric field gradients (16 atoms, 75 k-points): 18 s on 16 vCPUs (AMD EPYC).", "r²SCAN+rVV10 single point (16 atoms, 75 k-points): 28 s on 16 vCPUs (AMD EPYC).", "Together these used 12 vCPU-minutes."]}}